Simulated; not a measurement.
{"formula": "Sr3Ca2Si2N6", "space_group": "C2/c", "property": "Seebeck coefficient against doping and temperature", "of": {"carriers": "holes"}, "method": {"name": "Boltzmann equation at a constant relaxation time, on r²SCAN's bands with spin–orbit coupling", "program": "The DFT code and BoltzTraP2 26.3.1", "known_error": "In our only tests with gaps over 1 eV in r²SCAN, on three oxides and TiCoSb, whose gaps reach 2.2 eV, it fell short of all 14 measured coefficients, typically by a third. Our checks add no k-points between the lines that a note describes, so a value can occasionally be off by several times what they show, above all where many bands cross near an edge, as in a supercell."}, "notes": ["Each mass is that of one parabolic band with as many holes and the same conductivity or Seebeck coefficient.", "The values without an axis are for grains of all orientations side by side. In so low a symmetry the axes are the conductivity's principal ones, which are found anew at each doping and temperature.", "While one sign of carrier conducts, the coefficient depends on how the relaxation time changes with energy, and not on its length. The second set of values has scattering in proportion to the density of states, which in doped crystals missed measurements by more, nearly always falling short, and sometimes had the wrong sign.", "The highest power factor is sought among the dopings of 10¹⁷ to 10²¹ per cm³ that give the coefficient the carriers' own sign, and leave the Fermi level within 0.5 eV of the gap.", "Doping only moves the Fermi level in the static crystal's bands, which is crude at 10²¹ per cm³. Phonon drag and polarons are left out, and whether the crystal can be so doped or so heated isn't calculated.", "The remaining notes are on the crystal's structure and ground state.", "The gap in r²SCAN is typically 20 to 30% too narrow, by our tests."], "structure": {"cell": {"a": 9.923, "b": 6.396, "c": 13.016, "beta": 101.28}, "sites": [["Sr", "4e", 0, 0.1101, 0.25], ["Sr", "8f", 0.0607, 0.2371, 0.9959], ["Ca", "8f", 0.1535, 0.4229, 0.7166], ["Si", "8f", 0.2219, 0.3626, 0.4228], ["N", "8f", 0.0602, 0.4558, 0.371], ["N", "8f", 0.1579, 0.0662, 0.6516], ["N", "8f", 0.2196, 0.0802, 0.4404]], "relaxed_in": "r²SCAN", "starting_structure": "a guess, made by putting other elements into another crystal's structure, and relaxing or resizing it with learned potentials"}, "values": {"net_doping_per_cm3": [1e+18, 1e+19, 1e+20, 1e+21], "seebeck_coefficient_microvolt_per_K": {"300 K": [562, 364, 178, 64], "600 K": [662, 464, 271, 111], "900 K": [722, 524, 328, 147]}, "seebeck_coefficient_with_scattering_by_density_of_states_microvolt_per_K": {"300 K": [515, 318, 132, -16], "600 K": [594, 396, 201, 27], "900 K": [649, 451, 254, 70]}, "seebeck_coefficient_by_axis_microvolt_per_K": {"best conducting": {"300 K": [559, 362, 175, 60], "600 K": [656, 458, 265, 103], "900 K": [713, 515, 318, 138]}, "second": {"300 K": [564, 367, 180, 73], "600 K": [671, 473, 280, 119], "900 K": [732, 534, 338, 154]}, "third": {"300 K": [574, 377, 186, null], "600 K": [678, 480, 287, null], "900 K": [750, 552, 356, 182]}}, "conductivity_over_relaxation_time_1e18_per_ohm_m_s": {"300 K": [0.022, 0.21, 2.1, 15], "600 K": [0.017, 0.17, 1.6, 12], "900 K": [0.012, 0.12, 1.2, 9.6]}, "conductivity_over_relaxation_time_by_axis_1e18_per_ohm_m_s": {"best conducting": {"300 K": [0.042, 0.42, 4.0, 28], "600 K": [0.032, 0.32, 3.1, 22], "900 K": [0.023, 0.23, 2.2, 17]}, "second": {"300 K": [0.017, 0.17, 1.7, 12], "600 K": [0.014, 0.14, 1.4, 11], "900 K": [0.011, 0.11, 1.0, 8.6]}, "third": {"300 K": [0.0052, 0.053, 0.53, null], "600 K": [0.0045, 0.045, 0.44, null], "900 K": [0.0037, 0.037, 0.36, 3.1]}}, "fermi_level_below_the_valence_band_top_eV": {"300 K": [-0.11, -0.05, 0.03, 0.17], "600 K": [-0.28, -0.16, -0.03, 0.13], "900 K": [-0.48, -0.3, -0.12, 0.09]}, "conductivity_mass_in_electron_masses": {"300 K": [1.3, 1.3, 1.4, 1.9], "600 K": [1.7, 1.7, 1.7, 2.3], "900 K": [2.3, 2.3, 2.3, 2.9]}, "seebeck_mass_in_electron_masses": {"300 K": [1.7, 1.7, 1.7, 2.2], "600 K": [1.9, 1.9, 1.9, 2.0], "900 K": [2.0, 2.0, 2.0, 2.0]}, "highest_power_factor_over_relaxation_time_1e10_W_per_m_K2_s": {"300 K": 6.8, "600 K": 16, "900 K": 22}, "doping_at_that_power_factor_per_cm3": {"300 K": 2e+20, "600 K": 5e+20, "900 K": 7e+20}, "seebeck_coefficient_at_that_power_factor_microvolt_per_K": {"300 K": 142, "600 K": 155, "900 K": 178}, "gap_of_these_bands_eV": 2.21}, "ground_state": {"method": "r²SCAN", "program": "dft", "energy_above_hull_meV_per_atom": 0, "magnetic_order": "none"}, "notes_on_the_results": {"notes": ["The bands have a gap of 2.21 eV, against a gap of 2.21 eV without spin–orbit coupling.", "The sums count the calculated bands' states within 1.2 eV of the band edges, with BoltzTraP2's limit on the Fermi function's argument (fd._FD_XMAX) set to 60. For the second set, our script finds the mean squared velocity at each energy in bins of 0.005 meV, on up to eight randomly shifted k-meshes.", "BoltzTraP2 interpolated the bands from 1,557 k-points that symmetry leaves distinct, and misses further points near the edges by about 1 meV. The crystal's lattice planes lie up to 12.8 Å apart, so each k-point near a band edge was put on a line of 16 across the zone, at right angles to those planes. As a check, the sums were repeated with lines of half as many, and with a Fourier series that is smoother from one line to the next, each time with other random shifts. That changes the given tables of Seebeck coefficients and conductivities by 5% or less, with a coefficient's size taken as at least 86 μV/K and at most 500. Any that it changes by over 5%, or doesn't give, is null, as is an axis's coefficient wherever its conductivity is. So is any mass or power factor that rests on one, or itself changes by over 10%, or whose best doping isn't settled."]}, "run_times": {"this_property": ["r²SCAN+SOC single point with band energies, 3 runs (26 atoms, 30 k-points): from 55 s (bands at 30 k-points) to 75 s (bands at 120 k-points) on 16 vCPUs, summing to 3.2 min.", "r²SCAN+SOC single point with band energies, 7 runs (26 atoms, 30 k-points): from 2.0 min to 11 min (both of those: bands at 197 k-points) on 16 vCPUs (Intel Xeon), summing to 31 min.", "BoltzTraP2, band interpolation and Boltzmann transport, 3 runs (26 atoms, 17 bands): from 16 s (785 irreducible k-points) to 44 s (1,557 irreducible k-points) on 4 vCPUs (AMD EPYC), summing to 99 s.", "Together these used 9.2 vCPU-hours."]}}